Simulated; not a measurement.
{"material": "Fm-3m ThN(100) on P6/mmm TaB₂(0001)", "family": "joints between two conductors", "design": {"substrate": "TaB2", "film": "ThN", "fit": 1}, "method": "One abrupt interface between two stoichiometric slabs in vacuum, at 0 K, with the film strained to the substrate. Indices are on the axes of each space group's standard setting. Each crystal was relaxed beforehand in r²SCAN+rVV10 in VASP. The learned potential PET-MAD ranked its faces and endings, and with D3 chose the arrangement, and but for magnetic metals and some other magnets set the film's thinning and inner displacements and each slab's far face, which DFT holds as they are. r²SCAN+rVV10 in our DFT code (PAW, 480 eV, dipole correction) relaxed up to 6 Å on each side of the interface, and the same atoms of each slab alone, for up to three pairs of endings. The values are those of the pair with the highest work of separation less the cost of its two cuts, which is the potential's less what the bare slabs gain in DFT.", "check_against_measurements": {"summary": "The works were compared with published values for 30 pairs. The 6 pairs of solid elements, whose values rest on estimated surface energies, were 0.27 J/m² off (root mean square), but the 24 of a metal on a carbide, nitride or boride, mostly measured as liquid drops and then raised by 28% (the median by which the solid metals' calculated surface energies exceed their liquids' measured surface tensions), were 1.3 J/m² too high on average, and their differences hardly beat predicting none (1.15 against 1.26 J/m²). The work functions of 41 faces, nearly all of elements, were 0.31 eV off, and 0.11 eV too low on average. Works between other compounds, and the distance, are unchecked. About a fifth of the library was added after this comparison: most of its magnets, ordered alloys and semimetals, every crystal of over 24 atoms, and those with Pr, Nd or a noble gas.", "properties": {"work of separation": {"bar": "missed, with an error in a change of 1.18 J/m², against a bar of 0.45 and 1.44 for predicting no change", "least_change_taken_as_resolved": "1.45 J/m²"}, "contact potential": {"bar": "missed, with an error in a change of 0.41 eV, against a bar of 0.30 and 0.82 for predicting no change", "least_change_taken_as_resolved": "0.45 eV"}}}, "warnings": ["Nothing tests how far the two crystals would react in time, or whether this interface could be grown. Other faces, endings or oxygen contents can give very different values."], "substrate": {"formula": "TaB2", "space_group": "P6/mmm", "lattice_lengths_A": [3.082, 3.082, 3.31], "face": "(0001)", "cells_in_the_ending": 1, "outer_planes_before_relaxing": "B₂, Ta at 1.7 Å", "on_the_relaxed_bare_face": "each element's outermost atom lies at a depth of 0.0 Å for B and 1.7 Å for Ta", "bare_work_function_eV": 6.31}, "film": {"formula": "ThN", "space_group": "Fm-3m", "lattice_lengths_A": [5.16, 5.16, 5.16], "face": "(100)", "cells_in_the_ending": 1, "outer_planes_before_relaxing": "ThN, ThN at 2.6 Å", "on_the_relaxed_bare_face": "each element's outermost atom lies at a depth of 0.0 Å for N and 0.0 Å for Th", "note": "The lattice lengths are the unstrained crystal's, and the bare levels the strained film's.", "bare_work_function_eV": 2.35}, "fit": "3 cells of ThN(100) on 5 of TaB₂(0001), with [001] along [1-100], in 41.1 Å² and 90 atoms; the film is strained by +3.4% and −0.5% in the plane and −0.7% along its normal", "values": {"work_of_separation_J_per_m2": 3.4, "shortest_distance_across_A": 2.74, "contact_potential_eV": -3.96}, "standard_errors": {}, "definitions": {"work_of_separation_J_per_m2": "The energy to part the interface into two relaxed slabs, with the film still strained.", "shortest_distance_across_A": "The shortest distance between an atom of the substrate and one of the film.", "contact_potential_eV": "The film's work function less the substrate's, on the bare faces that join."}, "search": ["the learned potential PET-MAD, with D3's dispersion, relaxed 32 placings of 2 pairs of endings, and has a work of separation of 3.27 J/m² for this one", "TaB₂ ends, before relaxing and in one cell of its face, in B₂, Ta at 1.7 Å", "ThN ends, before relaxing and in one cell of its face, in ThN, ThN at 2.6 Å"], "other_endings": ["in the same DFT with TaB₂ ending in Ta, B₂ at 1.7 Å, which ranks 0.65 J/m² behind: contact potential −2.56 eV and work of separation 2.67 J/m², with a bare work function of 4.91 eV for TaB₂ and N–Ta nearest across (its joined cell's furthest atom, of Ta, moved 0.35 Å)"], "bonding": "shortest distance across 2.74 Å (Th–B, the film's atom first); contacts within 1.17 times their covalent radii and 0.7 Å of both atoms' shortest: Th–B 34.0 per nm² at 2.74–3.24 Å", "structure": {"cell_A": [[0.0, 5.338, 0.0], [-7.705, -2.669, 0.0], [0.0, 0.0, 38.4]], "symbols": "Ta B B Ta B B Ta B B Ta B B Ta B B Ta B B Ta B B Ta B B Ta B B Ta B B Ta B B Ta B B Ta B B Ta B B Ta B B Ta B B Ta B B Ta B B Ta B B Ta B B Th N Th N Th N Th N Th N Th N Th N Th N Th N Th N Th N Th N Th N Th N Th N", "substrate_atoms": 60, "positions_from_the_learned_potential_A": [[-6.17, -0.0, 7.12], [-6.17, 1.78, 8.67], [-4.62, 0.89, 8.67], [-6.16, -0.0, 10.34], [-6.16, 1.78, 12.0], [-4.62, 0.89, 12.0], [-6.16, 0.0, 13.65], [-6.16, 1.78, 15.29], [-4.62, 0.89, 15.28], [-6.15, 0.0, 16.91], [-6.18, 1.76, 18.67], [-4.62, 0.89, 18.62], [-3.08, -0.0, 7.12], [-3.08, 1.78, 8.67], [-1.54, 0.89, 8.67], [-3.08, -0.0, 10.34], [-3.08, 1.78, 12.0], [-1.54, 0.89, 12.0], [-3.08, 0.0, 13.65], [-3.09, 1.78, 15.29], [-1.54, 0.89, 15.29], [-3.1, 0.0, 16.91], [-3.07, 1.76, 18.67], [-1.53, 0.89, 18.56], [-4.62, 2.67, 7.12], [-4.62, -0.89, 8.67], [-3.08, 3.56, 8.67], [-4.62, 2.67, 10.34], [-4.62, -0.89, 12.0], [-3.08, 3.56, 12.0], [-4.62, 2.67, 13.65], [-4.62, -0.89, 15.28], [-3.09, 3.56, 15.29], [-4.62, 2.67, 16.94], [-4.62, -0.89, 18.6], [-3.07, 3.57, 18.65], [-0.0, -0.0, 7.12], [-0.0, 1.78, 8.67], [-6.17, -1.78, 8.67], [-7.7, 2.67, 10.34], [0.0, 1.78, 12.0], [-6.16, -1.78, 12.0], [0.0, 0.0, 13.65], [-7.7, -0.89, 15.28], [-6.16, -1.78, 15.29], [-7.7, 2.67, 16.9], [-0.01, 1.78, 18.55], [-6.18, -1.77, 18.65], [-1.54, 2.67, 7.12], [-1.54, 4.45, 8.67], [-0.0, 3.56, 8.67], [-1.54, 2.67, 10.34], [-1.54, 4.45, 12.0], [0.0, 3.56, 12.0], [-1.54, 2.67, 13.65], [-1.54, 4.45, 15.29], [-0.0, 3.56, 15.29], [-1.55, 2.67, 16.9], [-1.53, 4.45, 18.54], [-0.01, 3.56, 18.57], [-7.14, -0.04, 31.28], [-7.14, 2.64, 31.21], [-7.14, 2.63, 28.79], [-7.14, -0.03, 28.93], [-7.14, -0.03, 26.3], [-7.14, 2.64, 26.3], [-7.14, 2.63, 23.77], [-7.13, -0.02, 23.76], [-7.11, -0.1, 21.02], [-7.32, -2.5, 21.51], [-4.57, 2.63, 31.28], [-4.58, -0.03, 31.21], [-4.57, -0.04, 28.79], [-4.58, 2.63, 28.93], [-4.58, 2.64, 26.3], [-4.58, -0.03, 26.3], [-4.58, -0.03, 23.78], [-4.58, 2.58, 23.79], [-4.61, 2.72, 20.83], [-4.58, -0.29, 21.52], [-2.0, -0.04, 31.28], [-2.01, 2.64, 31.21], [-2.01, 2.63, 28.79], [-2.01, -0.03, 28.93], [-2.01, -0.03, 26.3], [-2.01, 2.64, 26.3], [-2.02, 2.63, 23.76], [-2.03, -0.01, 23.75], [-2.05, -0.12, 21.02], [-1.81, 2.86, 21.52]], "relaxed_positions_A": [[-6.17, -0.0, 7.12], [-6.17, 1.78, 8.67], [-4.62, 0.89, 8.67], [-6.16, -0.0, 10.34], [-6.16, 1.78, 12.0], [-4.62, 0.89, 12.0], [-6.16, 0.0, 13.65], [-6.16, 1.78, 15.31], [-4.62, 0.89, 15.3], [-6.16, 0.0, 16.92], [-6.17, 1.76, 18.66], [-4.62, 0.89, 18.6], [-3.08, -0.0, 7.12], [-3.08, 1.78, 8.67], [-1.54, 0.89, 8.67], [-3.08, -0.0, 10.34], [-3.08, 1.78, 12.0], [-1.54, 0.89, 12.0], [-3.08, 0.0, 13.65], [-3.08, 1.78, 15.3], [-1.54, 0.89, 15.3], [-3.08, 0.0, 16.92], [-3.08, 1.76, 18.65], [-1.53, 0.89, 18.56], [-4.62, 2.67, 7.12], [-4.62, -0.89, 8.67], [-3.08, 3.56, 8.67], [-4.62, 2.67, 10.34], [-4.62, -0.89, 12.0], [-3.08, 3.56, 12.0], [-4.62, 2.67, 13.65], [-4.62, -0.89, 15.3], [-3.09, 3.56, 15.31], [-4.62, 2.67, 16.94], [-4.62, -0.89, 18.59], [-3.08, 3.58, 18.65], [-0.0, -0.0, 7.12], [-0.0, 1.78, 8.67], [-6.17, -1.78, 8.67], [-7.7, 2.67, 10.34], [0.0, 1.78, 12.0], [-6.16, -1.78, 12.0], [0.0, 0.0, 13.65], [-7.7, -0.89, 15.3], [-6.16, -1.78, 15.31], [-7.69, 2.67, 16.92], [-0.01, 1.78, 18.55], [-6.16, -1.77, 18.64], [-1.54, 2.67, 7.12], [-1.54, 4.45, 8.67], [-0.0, 3.56, 8.67], [-1.54, 2.67, 10.34], [-1.54, 4.45, 12.0], [0.0, 3.56, 12.0], [-1.54, 2.67, 13.65], [-1.54, 4.45, 15.3], [-0.0, 3.56, 15.3], [-1.55, 2.67, 16.92], [-1.53, 4.45, 18.54], [-0.01, 3.56, 18.56], [-7.17, -0.05, 31.37], [-7.17, 2.63, 31.3], [-7.17, 2.62, 28.87], [-7.17, -0.04, 29.02], [-7.17, -0.04, 26.39], [-7.17, 2.63, 26.39], [-7.16, 2.63, 23.83], [-7.17, -0.04, 23.71], [-7.14, -0.08, 21.1], [-7.29, -2.58, 21.54], [-4.6, 2.62, 31.37], [-4.6, -0.04, 31.3], [-4.6, -0.04, 28.87], [-4.6, 2.63, 29.02], [-4.6, 2.63, 26.39], [-4.6, -0.04, 26.39], [-4.6, -0.03, 23.84], [-4.6, 2.6, 23.69], [-4.61, 2.71, 20.96], [-4.61, -0.27, 21.58], [-2.03, -0.05, 31.37], [-2.03, 2.63, 31.3], [-2.03, 2.62, 28.87], [-2.03, -0.04, 29.02], [-2.03, -0.04, 26.39], [-2.03, 2.63, 26.39], [-2.05, 2.62, 23.83], [-2.03, -0.03, 23.71], [-2.06, -0.09, 21.1], [-1.92, 2.79, 21.55]], "largest_force_eV_per_A": 0.016}, "run_times": ["structure search with the learned potential PET-MAD and D3 (90 atoms): 152 s on 16 vCPUs (AMD EPYC).", "r²SCAN+rVV10 relaxation of a slab in our DFT code, 3 runs (30 to 90 atoms): 166 to 468 s each on 16 vCPUs (AMD EPYC).", "r²SCAN+rVV10 single point of a slab in our DFT code, 3 runs (30 to 90 atoms): 99 to 369 s each on 16 vCPUs (AMD EPYC, Intel Xeon).", "r²SCAN+rVV10 relaxation of a slab in our DFT code, 2 runs (60 atoms): 38 to 84 s each on 16 vCPUs (AMD EPYC).", "r²SCAN+rVV10 single point of a slab in our DFT code, 2 runs (60 atoms): 44 to 62 s each on 16 vCPUs (AMD EPYC)."]}